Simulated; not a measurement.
{"formula": "Ca2SiSe4", "space_group": "Pnma", "property": "doping limits", "method": {"name": "r²SCAN+rVV10 supercells of the charged native defects, at one k-point, corrected for their size, and set against HSE06's band edges", "program": "VASP 6.6.1, with our DFT code for the band edges and the permittivity, and pydefect 0.10.1 for the correction", "known_error": "Where two crystals' limits differed by 0.75 eV or more, the one with the lower value had reached the higher measured carrier density in 26 of 26 p-type pairs, mostly against three oxides, and 36 of 47 n-type ones, and in wide gaps the limits can be too hopeful by 0.7 eV or more."}, "notes": ["A limit is the Fermi level at which the first of these native defects costs nothing, and says nothing of whether a dopant dissolves or is shallow.", "The remaining notes are on the crystal's structure and ground state.", "The gap in r²SCAN+rVV10 is typically 20 to 30% too narrow, by our tests."], "caution": "Some of these results are doubtful; see the notes after them.", "values": {"host_band_gap_eV": 3.46, "p_type_limit_above_valence_band_eV": 0.06, "n_type_limit_below_conduction_band_eV": null, "growth_for_these_limits": "the best for each doping"}, "structure": {"cell": {"a": 14.038, "b": 8.527, "c": 6.521}, "sites": [["Ca", "4a", 0, 0, 0], ["Ca", "4c", 0.2275, 0.25, 0.4767], ["Si", "4c", 0.4074, 0.25, 0.9005], ["Se", "4c", 0.0586, 0.25, 0.7297], ["Se", "4c", 0.4085, 0.25, 0.2464], ["Se", "8d", 0.1702, 0.5399, 0.2606]], "relaxed_in": "r²SCAN+rVV10", "starting_structure": "a calculated one from the Materials Project"}, "ground_state": {"method": "r²SCAN+rVV10", "program": "our DFT code", "energy_above_hull_meV_per_atom": 8, "magnetic_order": "none"}, "notes_on_the_results": {"notes": ["The limits are from vacancies of Ca, Si and Se; the vacancy of a whole SiSe₄ ion; interstitial Ca, Si and Se; the antisites Se on Ca, Se on Si, Ca on Se, Si on Ca and Si on Se. Net charges are in brackets, with any spin. With its electrons paired, each is taken at its usual charges, or, if it has none, at growing charges of both signs, up to one that is too great for it, and beyond 4 only as far as its ions' full charges lead. Unpaired electrons are tried where one of those states has a level for them. A listed state needn't be the defect's stable one anywhere in the gap, and at a high charge may include carriers that the host traps beside it. No molecular ion was calculated as an interstitial. The supercell has 56 atoms, and its images lie 10.7 Å apart. There, at one mean-value k-point, away from Γ, VASP relaxed 84 defect structures with PBEsol, and then, with r²SCAN+rVV10, each defect's best at each charge that it held. A relaxation stops, often at its first step in the second functional, once it is predicted to gain under 4 meV more in the first or 8 meV in the second, and that gain is counted. One that runs out of steps may have up to 50 meV left. The size correction (after Kumagai and Oba) uses a static permittivity of 7.8 to 8.6 by axis.", "Aligned by the mean electrostatic potential, HSE06's valence-band top lies 0.34 eV below r²SCAN+rVV10's, and its conduction-band bottom 0.28 eV above r²SCAN+rVV10's, whose gap is 2.84 eV with the supercell's settings. The chemical potentials are bounded by the crystal's competing phases, calculated in our DFT code with r²SCAN+rVV10 at 0 K. Any lower form of its own formula is ignored. These energies put the crystal 8 meV per atom above its competing phases of other formulas, which is within the functional's error, so it is taken as level with them, which narrows the chemical potentials' range or fixes them.", "p-type limit: 0.06 eV, counted from the valence-band top into the gap. With the Fermi level there, interstitial Ca (2+) and Se on Ca (2+) cost nothing. The mean of this limit and that from DD-RSH-CAM's edge is too near zero to tell whether p-type doping is hindered. This is with chemical potentials, counted from the elements at 0 K, of −4.65 eV for Ca, −1.46 eV for Si and −0.02 eV for Se, in equilibrium with solid CaSe from the Materials Project and solid SiSe₂ (structure by analogy).", "In that growth, with the Fermi level at the valence-band top, the formation energies, in the order in which the donors would pin it, are −0.11 eV for interstitial Ca (2+), −0.11 eV for Se on Ca (2+), 0.13 eV for Si on Ca (2+), 0.82 eV for interstitial Si (4+), 0.72 eV for the Se vacancy (2+), 1.33 eV for interstitial Si (3+, spin 1/2), 0.46 eV for Se on Ca (+, spin 1/2), 2.19 eV for Ca on Se (4+), 1.16 eV for Se on Si (2+), 2.14 eV for Ca on Se (3+, spin 1/2), 3.10 eV for the SiSe₄ vacancy (4+), 0.93 eV for Si on Ca (+, spin 1/2), 1.20 eV for Se on Si (+, spin 1/2), 2.54 eV for Ca on Se (2+), 4.92 eV for the SiSe₄ vacancy (3+, spin 1/2), 1.75 eV for the Se vacancy (+, spin 1/2), 2.41 eV for interstitial Ca (+, spin 1/2) and 4.98 eV for Ca on Se (+, spin 1/2). Where a defect costs more at a greater charge, by these energies it never takes that charge with the Fermi level in the gap. Interstitial Ca (2+) has 6 Se at 2.83 to 3.06 Å, 1 Si at 3.03 Å and 1 Ca at 3.43 Å.", "n-type limit: not settled, since the whole cell rearranged around one form of Se on Ca (4−), which might pin first. The structures that did settle put it at 0.97 eV or more, counted from the conduction-band bottom into the gap. With the Fermi level at that value, the Ca vacancy (2−) costs nothing. This is with chemical potentials, counted from the elements at 0 K, of −3.92 eV for Ca, 0.00 eV for Si and −0.76 eV for Se, in equilibrium with elemental Si, solid CaSe from the Materials Project and solid SiSe₂ (structure by analogy). The limit depends on how stable solid SiSe₂ really is, for which only a predicted structure was used.", "In that growth, with the Fermi level at the conduction-band bottom, the formation energies, in the order in which the acceptors would pin it, are −1.93 eV for the Ca vacancy (2−), −1.72 eV for Se on Ca (4−), −0.75 eV for interstitial Se (2−), −0.48 eV for Se on Ca (2−), −0.58 eV for Se on Ca (3−, spin 1/2), −0.21 eV for the Si vacancy (4−), 0.59 eV for the Si vacancy (3−, spin 1/2), 0.36 eV for the Ca vacancy (−, spin 1/2), 0.65 eV for interstitial Se (−, spin 1/2), 2.00 eV for Si on Se (2−), 2.02 eV for the Se vacancy (2−), 1.11 eV for Se on Ca (−, spin 1/2), 6.52 eV for Ca on Se (4−), 5.88 eV for Ca on Se (3−, spin 1/2), 4.86 eV for Ca on Se (2−) and 2.43 eV for Si on Se (−, spin 1/2). Where a defect costs more at a greater charge, by these energies it never takes that charge with the Fermi level in the gap. For a lower form of Ca on Se (4−) there is only a rough estimate from PBEsol, by which it would pin the Fermi level later. Around the Ca vacancy (2−), its 6 nearest Se (at first 2.89 to 2.96 Å away) move about 0.05 Å inwards.", "HSE06 often falls short in a gap this wide. DD-RSH-CAM, a hybrid whose exact exchange follows the crystal's screening in r²SCAN, puts the band edges 4.2 eV apart, by our DFT code and without spin–orbit coupling. With its edges in place of HSE06's, the same defects would give a p-type limit of 0.44 eV. In our tests on four oxides and nitrides, published n-type limits lay within about 0.2 eV of DD-RSH-CAM's, and three p-type ones between the two hybrids'.", "Se on Ca (4+) and Se on Ca (3+) are left out, since each doesn't hold that charge here, and takes electrons from the valence band or from distant atoms. The Se vacancy (−) and Ca on Se (−) are left out, since each doesn't hold that charge here, and gives electrons to the conduction band or to distant atoms. Whether a defect holds a charge was tested only in PBEsol or r²SCAN, so a state that is left out might be held with the Fermi level between r²SCAN's band edge and HSE06's. The p-type limit lies beyond r²SCAN's own band edge, so such a state could pin the Fermi level sooner.", "The remaining notes are on the crystal's structure and ground state.", "Learned potentials relaxed some other structures of this formula and put them higher, and DFT didn't calculate them, so one may still be lower."]}, "run_times": {"this_property": ["Our DFT code, r²SCAN single point (28 atoms, 12 k-points): 21 s on 4 vCPUs (AMD EPYC).", "Our DFT code, r²SCAN single point (28 atoms, 48 k-points): 18 s on 16 vCPUs (AMD EPYC).", "Our DFT code, r²SCAN single point with band energies, 3 runs (28 atoms, 12 k-points): from 12 s (bands at 12 k-points) to 42 s (bands at 80 k-points) on 16 vCPUs (AMD EPYC), summing to 78 s.", "Our DFT code, HSE06 single point with band energies (28 atoms, 18 k-points, bands at 3 k-points): 4.7 min on 32 vCPUs (AMD EPYC).", "Our DFT code, r²SCAN single point with band energies (28 atoms, 30 k-points, bands at 4 k-points): 15 s on 16 vCPUs (AMD EPYC).", "Our DFT code, r²SCAN DFPT Γ-point phonons, permittivity and Born charges with their ground state (28 atoms, 24 k-points, further k-points of its own for the field's response): 3.1 min on 16 vCPUs (AMD EPYC).", "pydefect, finite-size charge corrections, 118 runs: 2 to 3 s each on 4 vCPUs, summing to 5.7 min.", "Our DFT code, r²SCAN DFPT permittivity and Born charges with their ground state (28 atoms, 24 k-points, further k-points of its own for the field's response): 1.9 min on 16 vCPUs (AMD EPYC).", "Our DFT code, RPA@r²SCAN dielectric matrix at one q-point with its ground state (28 atoms, 2 k-points, 3,257 empty bands, 100 eV screening cutoff): 8.8 min on 16 vCPUs (Intel Xeon).", "Our DFT code, DD-RSH-CAM single point (28 atoms, 18 k-points): 3.8 min on 32 vCPUs (Intel Xeon).", "Our DFT code, DD-RSH-CAM's screened stand-in single point with band energies (28 atoms, 18 k-points, bands at 3 k-points): 12 min on 32 vCPUs (Intel Xeon).", "Its runs, timed or not, include those on the perfect crystal, and any on an element, but not those behind its hull of competing phases."]}}